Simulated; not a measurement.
{"formula": "HfNi5Si", "space_group": "P4/mmm", "property": "relaxed structure and formation energy", "method": {"name": "r²SCAN", "program": "dft", "known_error": "On alloys and other crystals with few anions or none in our tests, it missed measured formation enthalpies by 0.05 eV per atom and volumes by 1.5% on average. Its competing phases and elements may have used any of our builds. Put on one zero, their energies agreed within 0.13 meV per atom in nine of ten, but about one magnetic run in fifty ended in another state."}, "notes": ["A learned potential took the relaxation's first steps, and DFT finished it. No distortion of lower symmetry was looked for, except any that an order of spins or orbitals brings, so the crystal may be unstable against one.", "The values with spin–orbit coupling rest on a further run, with no atom moved. All the others leave it out.", "The hull is built from a list of measured and predicted phases of these elements, in the same method. Most of those were relaxed by a learned potential and then loosely by DFT, which in a few left the potential's cell as it was.", "In our tests the cohesive energies of 22 transition metals missed by 0.4 eV per atom on average, and a compound carries its elements' errors in proportion.", "The states at the Fermi level are averaged over about 0.1 eV.", "A label such as Ni1 counts that element's sites, in the structure's order.", "The formation energy is relative to hcp Hf, ferromagnetic fcc Ni and diamond Si.", "Our list of phases has no other structure of this formula, so none was compared."], "values": {"formation_energy_eV_per_atom": -0.443, "energy_above_hull_meV_per_atom": 85, "cohesive_energy_eV_per_atom": 5.34, "band_gap_eV": 0.0, "states_at_fermi_level_per_eV_per_atom": 0.24, "unenhanced_sommerfeld_coefficient_mJ_per_K2_per_mol_of_atoms": 0.56, "density_g_per_cm3": 9.56, "volume_Å3_per_atom": 12.41, "magnetic_order": "none", "formation_energy_with_spin_orbit_eV_per_atom": -0.447, "band_gap_with_spin_orbit_eV": 0.0, "states_at_fermi_level_with_spin_orbit_per_eV_per_atom": 0.24, "dimensions_of_bonding": 3, "is_polar": false, "nearest_neighbours_Å": {"Ni–Si": 2.28, "Hf–Ni": 2.61}, "neighbours": {"Hf": "12 Ni (4 at 2.61 and 8 at 2.62 Å) [cuboctahedron]", "Ni1": "4 Hf at 2.61 Å and 8 Ni at 2.62 Å [cuboctahedron]", "Ni2": "2 Si at 2.28 Å (109° apart), 7 Ni (4 at 2.61, 2 at 2.62 and 1 at 2.66 Å) and 2 Hf at 2.62 Å", "Si": "8 Ni at 2.28 Å [cube]"}, "shortest_distances_of_other_pairs_Å": {"Hf–Hf": 3.7, "Si–Si": 3.7}, "lowest_mixture_of_other_formulas": [{"formula": "HfNi3", "space_group": "P6_3/mmc", "share_of_atoms": 0.422, "formation_energy_eV_per_atom": -0.501}, {"formula": "Ni3Si", "space_group": "Pm-3m", "share_of_atoms": 0.398, "formation_energy_eV_per_atom": -0.437, "structure_is_from": "the Materials Project"}, {"formula": "Hf6Ni16Si7", "space_group": "Fm-3m", "share_of_atoms": 0.18, "formation_energy_eV_per_atom": -0.794, "structure_is_from": "the Materials Project"}], "energy_above_that_mixture_meV_per_atom": 85}, "structure": {"cell": {"a": 3.697, "c": 6.359}, "sites": [["Hf", "1a", 0, 0, 0], ["Ni", "1c", 0.5, 0.5, 0], ["Ni", "4i", 0, 0.5, 0.2912], ["Si", "1d", 0.5, 0.5, 0.5]], "relaxed_in": "r²SCAN", "before_relaxation": {"source": "a calculated one from the Alexandria database", "space_group": "P4/mmm", "cell": {"a": 3.733, "c": 6.412}, "sites": [["Hf", "1a", 0, 0, 0], ["Ni", "1c", 0.5, 0.5, 0], ["Ni", "4i", 0, 0.5, 0.2911], ["Si", "1d", 0.5, 0.5, 0.5]]}}, "notes_on_the_results": {"notes": ["No lower state came from starting with parallel spins.", "Its electrons could fill whole bands, but these overlap the next by at least 1.35 eV."]}, "run_times": {"relaxation_and_ground_state": ["The learned potential PET-OMat, first guess at the structure, which DFT may not use (7 atoms): 9 s on 4 vCPUs (Intel Xeon).", "r²SCAN single point, 5 runs (7 atoms): from 7 s (384 k-points, light settings) to 13 s (980 k-points) on 4 vCPUs (AMD EPYC), summing to 51 s.", "r²SCAN relaxation (7 atoms, 392 k-points, 5 steps): 12 s on 4 vCPUs (AMD EPYC).", "r²SCAN single point with band energies (7 atoms, 486 k-points, bands at 233 k-points): 15 s on 4 vCPUs (AMD EPYC).", "r²SCAN single point with density of states (7 atoms, 216 k-points, 1,728-point k-mesh for the density of states): 11 s on 4 vCPUs (AMD EPYC).", "r²SCAN+SOC single point with density of states (7 atoms, 216 k-points, 1,728-point k-mesh for the density of states): 10 s on 16 vCPUs (AMD EPYC).", "Together these used 9.2 vCPU-minutes."]}}